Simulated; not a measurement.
{"formula": "HfB2O5", "space_group": "P2_1/c", "property": "Seebeck coefficient against doping and temperature", "of": {"carriers": "electrons"}, "method": {"name": "Boltzmann equation at a constant relaxation time, on HSE06's bands with spin–orbit coupling, as our own script fitted them to its levels and r²SCAN's", "program": "The DFT code and BoltzTraP2 26.3.1", "known_error": "In our only tests with gaps over 1 eV in r²SCAN, on three oxides and TiCoSb, whose gaps reach 2.2 eV, it fell short of all 14 measured coefficients, typically by a third. Our checks add no k-points between the lines that a note describes, so a value can occasionally be off by several times what they show, above all where many bands cross near an edge, as in a supercell."}, "notes": ["Each mass is that of one parabolic band with as many electrons and the same conductivity or Seebeck coefficient.", "The values without an axis are for grains of all orientations side by side. In so low a symmetry the axes are the conductivity's principal ones, which are found anew at each doping and temperature.", "While one sign of carrier conducts, the coefficient depends on how the relaxation time changes with energy, and not on its length. The second set of values has scattering in proportion to the density of states, which in doped crystals missed measurements by more, nearly always falling short, and sometimes had the wrong sign.", "Doping only moves the Fermi level in the static crystal's bands, which is crude at 10²¹ per cm³. Phonon drag and polarons are left out, and whether the crystal can be so doped or so heated isn't calculated.", "The remaining notes are on the crystal's structure and ground state.", "The gap in r²SCAN is typically 20 to 30% too narrow, by our tests."], "caution": "Some of these results are doubtful; see the notes after them.", "structure": {"cell": {"a": 4.384, "b": 6.906, "c": 8.97, "beta": 90.72}, "sites": [["Hf", "4e", 0.0012, 0.1123, 0.1707], ["B", "4e", 0.4643, 0.0869, 0.6664], ["B", "4e", 0.4727, 0.7293, 0.5764], ["O", "4e", 0.2132, 0.5903, 0.8206], ["O", "4e", 0.2315, 0.5971, 0.532], ["O", "4e", 0.3051, 0.1551, 0.8082], ["O", "4e", 0.3294, 0.6047, 0.1503], ["O", "4e", 0.3471, 0.2217, 0.5547]], "relaxed_in": "r²SCAN", "starting_structure": "a calculated one from the Materials Project"}, "values": {"net_doping_per_cm3": [1e+18, 1e+19, 1e+20, 1e+21], "seebeck_coefficient_microvolt_per_K": {"300 K": [-605, -408, -218, -84], "600 K": [-710, -512, -317, -144], "900 K": [-767, -569, -372, -185]}, "seebeck_coefficient_with_scattering_by_density_of_states_microvolt_per_K": {"300 K": [-549, -352, -163, -22], "600 K": [-637, -439, -244, -72], "900 K": [-694, -496, -299, -115]}, "seebeck_coefficient_by_axis_microvolt_per_K": {"best conducting": {"300 K": [-608, -410, -222, -92], "600 K": [-723, -525, -330, -160], "900 K": [-785, -587, -390, -204]}, "second": {"300 K": [-596, -399, -208, -56], "600 K": [-681, -483, -286, -106], "900 K": [-729, -530, -333, -143]}, "third": {"300 K": [-618, -420, -232, -103], "600 K": [-723, -525, -329, -147], "900 K": [-766, -567, -370, -175]}}, "conductivity_over_relaxation_time_1e18_per_ohm_m_s": {"300 K": [0.012, 0.12, 1.2, 10], "600 K": [0.01, 0.1, 1.0, 8.6], "900 K": [0.0081, 0.08, 0.79, 7.0]}, "conductivity_over_relaxation_time_by_axis_1e18_per_ohm_m_s": {"best conducting": {"300 K": [0.019, 0.19, 1.8, 16], "600 K": [0.016, 0.16, 1.6, 14], "900 K": [0.014, 0.14, 1.4, 13]}, "second": {"300 K": [0.013, 0.13, 1.3, 8.4], "600 K": [0.0092, 0.092, 0.89, 6.4], "900 K": [0.0062, 0.062, 0.6, 4.7]}, "third": {"300 K": [0.0056, 0.056, 0.56, 5.6], "600 K": [0.0052, 0.052, 0.52, 4.8], "900 K": [0.0042, 0.042, 0.42, 3.8]}}, "fermi_level_above_the_conduction_band_bottom_eV": {"300 K": [-0.12, -0.06, 0.01, 0.13], "600 K": [-0.3, -0.18, -0.06, 0.1], "900 K": [-0.51, -0.33, -0.15, 0.05]}, "conductivity_mass_in_electron_masses": {"300 K": [2.3, 2.3, 2.3, 2.8], "600 K": [2.8, 2.8, 2.8, 3.3], "900 K": [3.5, 3.5, 3.6, 4.0]}, "seebeck_mass_in_electron_masses": {"300 K": [2.4, 2.4, 2.4, 2.9], "600 K": [2.7, 2.7, 2.7, 2.9], "900 K": [2.8, 2.8, 2.8, 2.8]}, "highest_power_factor_over_relaxation_time_1e10_W_per_m_K2_s": {"300 K": null, "600 K": 18, "900 K": 24}, "doping_at_that_power_factor_per_cm3": {"300 K": null, "600 K": 9e+20, "900 K": 1e+21}, "seebeck_coefficient_at_that_power_factor_microvolt_per_K": {"300 K": null, "600 K": -152, "900 K": -185}, "with_a_coefficient_of_at_least_100_microvolt_per_K": {"highest_power_factor_over_relaxation_time_1e10_W_per_m_K2_s": {"300 K": 7.1}, "doping_at_that_power_factor_per_cm3": {"300 K": 6e+20}, "seebeck_coefficient_at_that_power_factor_microvolt_per_K": {"300 K": -104}}, "gap_of_these_bands_eV": 6.27}, "ground_state": {"method": "r²SCAN", "program": "dft", "energy_above_hull_meV_per_atom": 0, "magnetic_order": "none"}, "notes_on_the_results": {"notes": ["The bands are r²SCAN's, corrected by a fit to HSE06's own levels at 39 k-points. Near the edges the fit misses a point that is left out of it by about 3 meV, on average.", "The bands have a gap of 6.27 eV, against a gap of 5.00 eV in r²SCAN with spin–orbit coupling.", "Within 0.3 eV of their bottom, the conduction bands have minima at Γ (one valley), at Γ (one valley, 0.13 eV higher) and at a point near k = (0, 0.22, 0) (2 valleys, 0.25 eV higher). Here k is in the reciprocal axes of the conventional cell. Valleys with a barrier of under 15 meV between them count as one. Where two bands cross, the interpolation can make the crossing look like a valley.", "The sums count the calculated bands' states within 1.2 eV of the band edges, with BoltzTraP2's limit on the Fermi function's argument (fd._FD_XMAX) set to 60. For the second set, our script finds the mean squared velocity at each energy in bins of 0.005 meV, on up to eight randomly shifted k-meshes.", "BoltzTraP2 interpolated the bands from 610 k-points that symmetry leaves distinct, and misses further points near the edges by about 1 meV. The crystal's lattice planes lie up to 9.0 Å apart, so each k-point near a band edge was put on a line of 12 across the zone, at right angles to those planes. As a check, the sums were repeated with lines of half as many, and with a Fourier series that is smoother from one line to the next, each time with other random shifts. That changes the given tables of Seebeck coefficients and conductivities by 2% or less, with a coefficient's size taken as at least 86 μV/K and at most 500. Any that it changes by over 5%, or doesn't give, is null, as is an axis's coefficient wherever its conductivity is. So is any mass or power factor that rests on one, or itself changes by over 10%, or whose best doping isn't settled.", "The highest power factor is sought among the dopings of 10¹⁷ to 10²¹ per cm³ that give the coefficient the carriers' own sign, and leave the Fermi level within 0.5 eV of the gap. At 900 K it is still rising at one of those limits."]}, "run_times": {"this_property": ["r²SCAN+SOC single point with band energies, 6 runs (32 atoms, 36 k-points): from 19 s (bands at 9 k-points) to 50 s (bands at 56 k-points) on 16 vCPUs (AMD EPYC), summing to 3.6 min.", "Gaussian-process model of a hybrid's correction to the bands, 3 runs: 1 to 3 s each on 4 vCPUs (AMD EPYC), summing to 6 s.", "HSE06+SOC single point with band energies, 5 runs (32 atoms, 16 k-points, bands at 6 k-points, light settings): 78 to 94 s each on 32 vCPUs (AMD EPYC), summing to 7.3 min.", "r²SCAN+SOC single point with band energies, 7 runs (32 atoms, 36 k-points): from 54 s to 3.8 min (both of those: bands at 62 k-points) on 16 vCPUs (Intel Xeon), summing to 15 min.", "BoltzTraP2, band interpolation and Boltzmann transport, 3 runs (32 atoms, 17 bands): from 22 s (310 irreducible k-points) to 35 s (610 irreducible k-points) on 4 vCPUs (AMD EPYC), summing to 83 s.", "BoltzTraP2, band interpolation and search for valleys (32 atoms, 17 bands, 183 irreducible k-points): 2 s on 4 vCPUs (AMD EPYC).", "Together these used 9.1 vCPU-hours."]}}